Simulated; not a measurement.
{"layers_of": "CN", "formula": "CN", "series": "Only the coverage changes.", "face": "Ru(10-15)", "about": "Part of a network of reactions for the thermal atomic layer deposition of Ru on itself. The slab was cut from the crystal at rev-vdW-DF2's lattice (a = 2.711, c = 4.276 Å), and is 7.2 Å thick, with its lowest 50% of atoms held. It has narrow (0001) terraces, between steps of both close-packed sorts. In rev-vdW-DF2's tests of this slab with Cl, CO and an adatom, a finer k-mesh than the energies' moved an energy of adsorption by up to 0.01 eV (0.6%), a wider cell (where the site was the same) by 0.01 eV (0.6%), and more held layers by 0.13 eV (7.0%), where the percentages are of those energies' mean size.", "method": "Plane-wave PAW DFT in our DFT code. rev-vdW-DF2 made the structures and vibrations, from starts that learned potentials proposed, and r²SCAN+rVV10, optB88-vdW and RPBE are single points on those structures. optB88-vdW is close kin to rev-vdW-DF2, so their agreement shows little. RPBE has no dispersion, so it binds large fragments too weakly, to the slab and to each other. A star marks what is adsorbed. Energies are electronic, with no zero-point energy unless they say so. PET-MAD ran with D3 dispersion. The slab is Ru80, with its lowest 40 atoms held, in a cell of 1.35 nm² by 25 Å, with a dipole correction. Its k-mesh is 2×2 shifted for structures and 3×3 for energies, which are extrapolated from a Gaussian smearing of 0.2 eV. Each energy had a search for lower electronic states. rev-vdW-DF2's also tested for a magnet, and the other methods have spin only where it found one. Each layer is the lowest that was found with every copy whole and touching the slab, and with no atom of the slab over about 1.8 Å from its site. It has to repeat with the cell, so an order that doesn't fit is missed. Copies may not come within bonding distance, of about 1.25 single bonds, except by metal, Si or B atoms, or as bare P. Nothing here tests a layer against breaking up, or against a compound of the film.", "known_errors": ["Against 9 binding energies of H, O and small molecules on Ru, Rh and Ir, derived from measurements, the mean absolute error was 0.33 eV (29% of the mean size) in rev-vdW-DF2, 0.49 (43%) in r²SCAN+rVV10, 0.33 (29%) in optB88-vdW and 0.29 (25%) in RPBE. In rev-vdW-DF2, all of them were too strong. RPBE's error is mostly that of NH₃ and two alkanes, which it binds too weakly or not at all. In rev-vdW-DF2, 7 differences between them of over 0.2 eV (0.61 on average) were 25% off, and 100% had the right sign. So rev-vdW-DF2 missed our pass mark (0.2 eV and 25%, with differences under 50% off and 85% right in sign). Trends between faces are barely tested. No measured case had a halogen, a precursor or a large ligand, or was on Mo or a compound.", "Against the 7 densest layers seen in vacuum on Ru and Rh, the mean absolute error was 0.10 of a layer (17% of the mean size) in rev-vdW-DF2, 0.14 (23%) in r²SCAN+rVV10, 0.10 (17%) in optB88-vdW and 0.08 (14%) in RPBE. Ours end where one more molecule binds by under 30 kT, partly at assumed temperatures, and Cl's and Br's were 56% and 31% too dense in rev-vdW-DF2, though slow sticking may limit the measured ones. Against 2 measured falls of binding with coverage on Ru, the mean absolute error was 0.18 eV (41% of the mean size) in rev-vdW-DF2, 0.15 (34%) in r²SCAN+rVV10, 0.18 (40%) in optB88-vdW and 0.07 (16%) in RPBE. So rev-vdW-DF2 met our pass mark (20% in the layers, and 0.2 eV and 50% in the falls). No measured case was of a large ligand, or on Mo or a compound.", "For 42 random fragments and faces, a search twice as long from another seed differed by 0.010 eV a copy on average over 216 counts (4% of their mean change with coverage), and 0.24 at worst, where no atom of the slab had moved by over 0.8 Å. Where one had, it was 0.037 eV a copy on average over 69 counts (11% of their mean change with coverage), and 0.23 at worst.", "In 54 random cases with no spin in the narrower cells, VASP's r²SCAN+rVV10 gave the changes in a copy's mean energy with coverage within 0.011 eV of this program's on average (2.4% of their mean size), and 0.05 eV at worst."], "search": "At each count the learned potential PET-MAD began 64 to 128 relaxations, of ordered and random arrangements and of changes to the lowest. Another learned potential also ranked the lowest, with short anneals. DFT relaxed up to 4 of each count, and a lower one may exist.", "reaction": "CH4(g) + NH3(g) → CN* + 3.5 H2(g)", "how_to_read": "A further copy's energy is the mean for those added since the row before. Structures have z from the clean slab's highest atom. Only the last listed copy vibrates, with everything else still, and it needn't be a typical one.", "clean_face_in_rev-vdW-DF2": {"sides_Å": [[12.57, 0.0], [-1.17, 10.78]], "repeats_of_its_smallest_cell": 4, "work_function_eV": 4.87, "highest_atoms_Å": "Ru 11.09 9.38 -2.29; Ru 11.38 6.69 -2.30; Ru 11.67 3.99 -2.30; Ru 11.97 1.30 -2.30; Ru 3.05 8.51 -1.58; Ru 3.34 5.82 -1.58; Ru 3.63 3.12 -1.58; Ru 3.93 0.43 -1.58; Ru 9.04 7.80 -1.49; Ru 9.34 5.10 -1.49; Ru 9.63 2.41 -1.49; Ru 8.75 10.49 -1.49; Ru 0.99 6.92 -0.91; Ru 1.29 4.23 -0.91; Ru 1.58 1.53 -0.91; Ru 0.70 9.62 -0.91; Ru 6.67 8.90 -0.76; Ru 6.97 6.21 -0.76; Ru 7.26 3.52 -0.76; Ru 7.55 0.82 -0.76; Ru 11.30 8.04 -0.15; Ru 11.60 5.35 -0.15; Ru 11.89 2.65 -0.15; Ru 11.01 10.74 -0.15; Ru 4.74 7.33 0.00; Ru 5.03 4.64 0.00; Ru 5.32 1.94 0.00; Ru 4.44 10.03 0.00"}, "layers": [{"copies": 1, "per_nm²": 0.7, "each_further_copy_eV": {"rev-vdW-DF2": 0.75, "r²SCAN+rVV10": 0.92, "optB88-vdW": 0.8, "RPBE": 1.51, "range": "0.76 eV, 76% of their mean size (0.17 eV without RPBE)", "signs": "agree"}, "in_rev-vdW-DF2": {"copies_by_their_bonds": {"C to 3 Ru; N to 2 Ru": 1}, "bonds_to_the_slab_Å": {"C–Ru": "2.06 to 2.10", "N–Ru": "2.06"}, "mean_bader_charge_e": -0.95, "work_function_eV": 4.96, "largest_move_of_a_slab_atom_Å": 0.15, "the_last_copy's_wavenumbers_cm-1": "328 332 356 363 482 1202", "structure_Å": "C 9.26 3.73 0.00; N 10.37 3.85 0.69"}}, {"copies": 4, "per_nm²": 3.0, "each_further_copy_eV": {"rev-vdW-DF2": 0.99, "r²SCAN+rVV10": 1.2, "optB88-vdW": 1.04, "RPBE": 1.79, "range": "0.80 eV, 64% of their mean size (0.21 eV without RPBE)", "signs": "agree"}, "mean_of_all_copies_eV": {"rev-vdW-DF2": 0.93, "r²SCAN+rVV10": 1.13, "optB88-vdW": 0.98, "RPBE": 1.72}, "in_rev-vdW-DF2": {"copies_by_their_bonds": {"C to 3 Ru; N to 3 Ru": 2, "C to 3 Ru; N to 2 Ru": 2}, "bonds_to_the_slab_Å": {"C–Ru": "2.04 to 2.14", "N–Ru": "2.04 to 2.38"}, "to_the_nearest_other_copy_Å": "4.88", "mean_bader_charge_e": -0.95, "work_function_eV": 5.26, "largest_move_of_a_slab_atom_Å": 0.16, "the_last_copy_is_bonded": "C to 3 Ru; N to 2 Ru", "the_last_copy's_wavenumbers_cm-1": "324 338 346 366 488 1235", "structure_Å": "C 2.88 0.30 0.17; N 4.07 0.42 0.71; C 2.30 5.69 0.17; N 3.49 5.81 0.71; C 8.70 9.11 0.04; N 9.79 9.24 0.74; C 9.28 3.72 0.04; N 10.38 3.85 0.74"}}, {"copies": 8, "per_nm²": 5.9, "each_further_copy_eV": {"rev-vdW-DF2": 1.65, "r²SCAN+rVV10": 1.86, "optB88-vdW": 1.73, "RPBE": 2.53, "range": "0.88 eV, 45% of their mean size (0.21 eV without RPBE)", "signs": "agree"}, "mean_of_all_copies_eV": {"rev-vdW-DF2": 1.29, "r²SCAN+rVV10": 1.5, "optB88-vdW": 1.35, "RPBE": 2.12}, "in_rev-vdW-DF2": {"copies_by_their_bonds": {"C to 3 Ru; N to 2 Ru": 8}, "bonds_to_the_slab_Å": {"C–Ru": "2.02 to 2.20", "N–Ru": "2.02 to 2.04"}, "to_the_nearest_other_copy_Å": "2.71", "mean_bader_charge_e": -0.86, "work_function_eV": 5.55, "largest_move_of_a_slab_atom_Å": 0.23, "the_last_copy's_wavenumbers_cm-1": "253 378 454 531 591 1222", "structure_Å": "C 9.22 3.73 0.02; N 10.30 3.85 0.77; C 8.93 6.42 0.02; N 10.01 6.54 0.77; C 9.51 1.03 0.02; N 10.59 1.15 0.77; C 8.63 9.12 0.02; N 9.72 9.23 0.77; C 2.32 5.71 0.24; N 3.48 5.83 0.83; C 2.02 8.40 0.24; N 3.18 8.53 0.82; C 2.61 3.01 0.24; N 3.77 3.14 0.83; C 2.90 0.32 0.24; N 4.06 0.44 0.82"}}, {"copies": 10, "per_nm²": 7.4, "each_further_copy_eV": {"rev-vdW-DF2": 2.31, "r²SCAN+rVV10": 2.47, "optB88-vdW": 2.27, "RPBE": 2.9, "range": "0.63 eV, 25% of their mean size (0.20 eV without RPBE)", "signs": "agree"}, "mean_of_all_copies_eV": {"rev-vdW-DF2": 1.49, "r²SCAN+rVV10": 1.69, "optB88-vdW": 1.54, "RPBE": 2.28}, "in_rev-vdW-DF2": {"copies_by_their_bonds": {"C to 3 Ru; N to 2 Ru": 8, "C to 3 Ru": 1, "C to 3 Ru; N to 3 Ru": 1}, "bonds_to_the_slab_Å": {"C–Ru": "1.95 to 2.53", "N–Ru": "1.98 to 2.30"}, "to_the_nearest_other_copy_Å": "2.68 to 2.93", "mean_bader_charge_e": -0.79, "work_function_eV": 5.99, "largest_move_of_a_slab_atom_Å": 0.27, "the_last_copy_is_bonded": "C to 3 Ru; N to 2 Ru", "the_last_copy's_wavenumbers_cm-1": "385 438 452 547 570 1209", "structure_Å": "C 9.00 6.45 0.00; N 10.04 6.55 0.80; C 6.88 4.64 0.99; N 6.44 5.62 1.62; C 5.75 11.74 1.30; N 5.22 12.07 2.33; C 8.62 9.11 0.03; N 9.71 9.23 0.77; C 2.27 5.72 0.23; N 3.39 5.86 0.86; C 2.47 3.00 0.21; N 3.73 3.15 0.57; C 2.83 0.31 0.23; N 3.97 0.41 0.84; C 2.00 8.40 0.22; N 3.13 8.53 0.88; C 9.31 3.72 -0.01; N 10.34 3.85 0.80; C 9.55 1.03 0.02; N 10.61 1.15 0.80"}}, {"copies": 12, "per_nm²": 8.9, "each_further_copy_eV": {"rev-vdW-DF2": 2.81, "r²SCAN+rVV10": 3.06, "optB88-vdW": 2.73, "RPBE": 3.38, "range": "0.65 eV, 22% of their mean size (0.33 eV without RPBE)", "signs": "agree"}, "mean_of_all_copies_eV": {"rev-vdW-DF2": 1.71, "r²SCAN+rVV10": 1.92, "optB88-vdW": 1.74, "RPBE": 2.46}, "in_rev-vdW-DF2": {"copies_by_their_bonds": {"C to 3 Ru; N to 2 Ru": 7, "C to 3 Ru; N to 3 Ru": 2, "C to 3 Ru": 2, "C to 2 Ru; N to 1 Ru": 1}, "bonds_to_the_slab_Å": {"C–Ru": "1.94 to 2.34", "N–Ru": "1.98 to 2.38"}, "to_the_nearest_other_copy_Å": "2.68 to 2.92", "mean_bader_charge_e": -0.72, "work_function_eV": 6.7, "largest_move_of_a_slab_atom_Å": 0.29, "the_last_copy_is_bonded": "C to 2 Ru; N to 1 Ru", "the_last_copy's_wavenumbers_cm-1": "126 183 303 363 470 1895", "structure_Å": "C 8.93 6.42 0.01; N 9.94 6.53 0.83; C 9.27 3.75 0.01; N 10.31 3.84 0.81; C 2.35 5.66 0.18; N 3.38 5.79 0.96; C 2.46 2.99 0.22; N 3.70 3.14 0.61; C 8.69 9.10 -0.02; N 9.71 9.24 0.81; C 6.26 10.45 0.97; N 6.07 9.41 1.63; C 9.59 1.06 -0.02; N 10.61 1.15 0.80; C 2.06 8.44 0.19; N 3.11 8.51 0.96; C 2.75 0.29 0.21; N 4.01 0.42 0.57; C 6.32 6.16 1.29; N 5.93 6.09 2.41; C 0.16 6.84 1.20; N 0.00 6.82 2.38; C 6.80 3.01 1.32; N 6.28 2.50 2.27"}}, {"copies": 14, "per_nm²": 10.3, "each_further_copy_eV": {"rev-vdW-DF2": 3.77, "r²SCAN+rVV10": 4.09, "optB88-vdW": 3.76, "RPBE": 4.51, "range": "0.75 eV, 19% of their mean size (0.33 eV without RPBE)", "signs": "agree"}, "mean_of_all_copies_eV": {"rev-vdW-DF2": 2.01, "r²SCAN+rVV10": 2.23, "optB88-vdW": 2.03, "RPBE": 2.76}, "in_rev-vdW-DF2": {"copies_by_their_bonds": {"C to 3 Ru; N to 1 Ru": 4, "C to 3 Ru; N to 3 Ru": 4, "C to 3 Ru; N to 2 Ru": 4, "C to 1 Ru": 1, "C to 3 Ru": 1}, "bonds_to_the_slab_Å": {"C–Ru": "1.97 to 2.27", "N–Ru": "1.98 to 2.31"}, "to_the_nearest_other_copy_Å": "2.61 to 2.79", "mean_bader_charge_e": -0.66, "work_function_eV": 7.36, "largest_move_of_a_slab_atom_Å": 0.31, "the_last_copy_is_bonded": "C to 3 Ru; N to 3 Ru", "the_last_copy's_wavenumbers_cm-1": "270 431 519 587 645 1334", "structure_Å": "C 6.58 7.54 1.01; N 5.93 7.46 2.06; C 6.88 4.83 1.00; N 6.23 4.76 2.05; C 4.00 0.43 0.53; N 2.73 0.29 0.26; C 6.29 10.24 1.02; N 5.64 10.14 2.06; C 7.18 2.12 1.02; N 6.53 2.08 2.06; C 9.04 6.43 -0.01; N 10.03 6.55 0.85; C 9.32 3.74 -0.01; N 10.26 3.85 0.88; C 0.42 -0.01 1.87; N 0.97 -0.01 2.91; C 9.67 1.03 0.01; N 10.59 1.17 0.92; C 8.79 9.15 0.01; N 9.73 9.19 0.91; C 2.51 2.96 0.16; N 3.70 3.10 0.66; C 1.85 8.37 0.21; N 3.08 8.53 0.60; C 0.42 4.14 1.19; N 0.30 4.18 2.38; C 2.21 5.75 0.17; N 3.41 5.84 0.65"}}, {"copies": 16, "per_nm²": 11.8, "mean_of_all_copies_eV": {"rev-vdW-DF2": 2.19, "r²SCAN+rVV10": 2.42, "optB88-vdW": 2.17, "RPBE": 2.86}, "in_rev-vdW-DF2": {"copies_by_their_bonds": {"C to 3 Ru; N to 2 Ru": 5, "C to 3 Ru; N to 3 Ru": 5, "C to 1 Ru": 3, "C to 3 Ru": 2, "C to 3 Ru; N to 1 Ru": 1}, "bonds_to_the_slab_Å": {"C–Ru": "1.90 to 2.42", "N–Ru": "1.96 to 2.39"}, "to_the_nearest_other_copy_Å": "2.60 to 2.87", "mean_bader_charge_e": -0.64, "work_function_eV": 8.28, "largest_move_of_a_slab_atom_Å": 1.49, "the_last_copy_is_bonded": "C to 3 Ru; N to 1 Ru", "the_last_copy's_wavenumbers_cm-1": "158 265 373 396 456 1750", "structure_Å": "C 9.23 3.74 -0.02; N 10.21 3.85 0.83; C 6.57 6.21 1.31; N 6.23 6.21 2.50; C 9.63 1.05 0.01; N 10.58 1.17 0.89; C 3.88 4.50 3.13; N 3.19 4.33 4.05; C 2.68 3.01 0.15; N 3.86 3.22 0.65; C 6.25 10.32 1.04; N 5.98 9.17 1.51; C 2.78 0.30 0.19; N 4.00 0.42 0.62; C 8.93 6.42 -0.04; N 9.91 6.52 0.82; C 2.39 5.74 0.14; N 3.55 5.89 0.70; C 8.71 9.10 -0.02; N 9.66 9.21 0.87; C 2.02 8.43 0.11; N 3.24 8.48 0.55; C 0.51 3.96 1.22; N 0.25 3.60 2.32; C 3.78 7.67 3.06; N 3.22 7.97 4.04; C 0.47 0.02 1.84; N 1.07 0.07 2.84; C 0.15 6.99 1.20; N -0.12 7.23 2.34; C 6.67 3.26 1.24; N 6.15 2.99 2.31"}}, {"copies": 20, "per_nm²": 14.8, "mean_of_all_copies_eV": {"rev-vdW-DF2": 2.55, "r²SCAN+rVV10": 2.8, "optB88-vdW": 2.5, "RPBE": 3.22}, "in_rev-vdW-DF2": {"copies_by_their_bonds": {"C to 3 Ru; N to 2 Ru": 8, "C to 3 Ru": 4, "C to 1 Ru": 4, "C to 3 Ru; N to 3 Ru": 4}, "bonds_to_the_slab_Å": {"C–Ru": "1.89 to 2.23", "N–Ru": "1.98 to 2.38"}, "to_the_nearest_other_copy_Å": "2.64 to 2.72", "copies_under_a_slab_atom": 2, "mean_bader_charge_e": -0.58, "work_function_eV": 8.33, "largest_move_of_a_slab_atom_Å": 1.49, "the_last_copy_is_bonded": "C to 3 Ru; N to 3 Ru", "the_last_copy's_wavenumbers_cm-1": "305 489 502 592 625 1356", "structure_Å": "C 0.99 -1.26 1.16; N 0.92 -1.26 2.35; C 3.28 9.93 3.11; N 2.61 9.80 4.07; C 7.16 0.78 1.37; N 6.79 0.74 2.56; C 4.15 1.78 3.10; N 3.46 1.76 4.05; C 0.12 6.83 1.15; N 0.05 6.82 2.35; C 6.14 8.85 1.30; N 5.74 8.80 2.48; C 6.73 3.46 1.30; N 6.33 3.41 2.49; C 3.86 4.54 3.10; N 3.19 4.41 4.06; C 2.36 5.71 0.10; N 3.54 5.84 0.60; C 3.58 7.17 3.11; N 2.90 7.16 4.07; C 13.26 1.44 1.16; N 13.19 1.43 2.35; C 0.41 4.13 1.16; N 0.33 4.13 2.35; C 8.58 9.11 -0.05; N 9.57 9.22 0.81; C 9.46 1.02 -0.06; N 10.45 1.13 0.81; C 6.58 6.17 1.37; N 6.21 6.13 2.56; C 8.88 6.41 -0.06; N 9.86 6.52 0.81; C 9.16 3.72 -0.05; N 10.15 3.83 0.81; C 2.95 0.32 0.10; N 4.13 0.45 0.59; C 2.14 8.41 0.13; N 3.31 8.54 0.69; C 2.73 3.02 0.13; N 3.90 3.15 0.68"}}, {"copies": 21, "per_nm²": 15.5, "mean_of_all_copies_eV": {"rev-vdW-DF2": 2.62, "r²SCAN+rVV10": 2.86, "optB88-vdW": 2.55, "RPBE": 3.26}, "in_rev-vdW-DF2": {"copies_by_their_bonds": {"C to 3 Ru; N to 2 Ru": 8, "C to 1 Ru": 5, "C to 3 Ru; N to 3 Ru": 4, "C to 3 Ru": 2, "C to 3 Ru; N to 1 Ru": 2}, "bonds_to_the_slab_Å": {"C–Ru": "1.89 to 2.33", "N–Ru": "1.93 to 2.36"}, "to_the_nearest_other_copy_Å": "2.64 to 2.83", "copies_under_a_slab_atom": 4, "mean_bader_charge_e": -0.58, "work_function_eV": 8.63, "largest_move_of_a_slab_atom_Å": 1.69, "the_last_copy_is_bonded": "C to 3 Ru; N to 1 Ru", "the_last_copy's_wavenumbers_cm-1": "175 304 338 371 447 1822", "structure_Å": "C 1.02 -1.27 1.16; N 0.87 -1.28 2.35; C 3.26 9.93 3.06; N 2.55 9.79 4.00; C 7.17 0.78 1.36; N 6.79 0.73 2.55; C 4.16 1.78 3.07; N 3.45 1.76 4.02; C 0.14 6.84 1.16; N -0.03 6.81 2.34; C 6.15 8.85 1.30; N 5.74 8.80 2.48; C 6.73 3.45 1.29; N 6.33 3.41 2.47; C 3.87 4.54 3.08; N 3.19 4.40 4.03; C 2.36 5.71 0.09; N 3.55 5.84 0.57; C 3.56 7.17 3.07; N 2.85 7.15 4.00; C 10.66 2.53 3.24; N 10.03 2.47 4.22; C 0.53 4.17 1.22; N 0.37 4.15 2.42; C 8.59 9.12 -0.04; N 9.56 9.23 0.83; C 9.48 1.01 -0.04; N 10.49 1.18 0.75; C 6.58 6.17 1.36; N 6.21 6.13 2.55; C 8.89 6.41 -0.05; N 9.86 6.51 0.82; C 9.16 3.75 -0.03; N 10.19 3.80 0.76; C 2.95 0.32 0.09; N 4.14 0.45 0.57; C 2.15 8.41 0.13; N 3.33 8.54 0.66; C 2.73 3.02 0.14; N 3.91 3.15 0.67; C 0.80 1.42 1.20; N 0.64 1.40 2.40"}}, {"copies": 24, "per_nm²": 17.7, "mean_of_all_copies_eV": {"rev-vdW-DF2": 2.98, "r²SCAN+rVV10": 3.28, "optB88-vdW": 2.91, "RPBE": 3.65}, "in_rev-vdW-DF2": {"copies_by_their_bonds": {"C to 3 Ru": 8, "C to 1 Ru": 8, "C to 3 Ru; N to 3 Ru": 4, "C to 4 Ru; N to 3 Ru": 4}, "bonds_to_the_slab_Å": {"C–Ru": "1.95 to 2.52", "N–Ru": "1.98 to 2.21"}, "to_the_nearest_other_copy_Å": "2.65 to 2.71", "mean_bader_charge_e": -0.48, "work_function_eV": 9.22, "largest_move_of_a_slab_atom_Å": 0.86, "the_last_copy_is_bonded": "C to 3 Ru; N to 3 Ru", "the_last_copy's_wavenumbers_cm-1": "331 531 536 622 663 1385", "structure_Å": "C 0.52 6.87 1.50; N 1.07 6.93 2.55; C 0.81 4.18 1.50; N 1.37 4.24 2.55; C 4.40 7.29 2.73; N 4.08 7.26 3.86; C 4.69 4.60 2.73; N 4.37 4.56 3.86; C 6.63 6.17 1.55; N 7.40 6.26 2.45; C 0.22 9.57 1.50; N 0.78 9.63 2.55; C 1.10 1.48 1.50; N 1.66 1.54 2.55; C 6.92 3.48 1.55; N 7.69 3.56 2.45; C 6.33 8.87 1.55; N 7.10 8.95 2.45; C 4.11 9.99 2.73; N 3.78 9.95 3.86; C 4.99 1.90 2.73; N 4.66 1.87 3.86; C 3.02 0.33 0.09; N 4.25 0.46 0.48; C 10.96 5.28 2.53; N 10.54 5.23 3.63; C 10.10 6.55 0.34; N 8.89 6.42 -0.05; C 10.40 3.85 0.34; N 9.18 3.72 -0.05; C 10.66 7.97 2.53; N 10.25 7.93 3.63; C 11.25 2.58 2.53; N 10.83 2.54 3.63; C 7.21 0.78 1.55; N 7.98 0.87 2.45; C 9.81 9.24 0.34; N 8.60 9.11 -0.05; C 10.69 1.16 0.34; N 9.47 1.03 -0.05; C 10.37 10.67 2.53; N 9.96 10.62 3.63; C 2.44 5.72 0.09; N 3.67 5.85 0.48; C 2.73 3.02 0.09; N 3.96 3.16 0.48; C 2.14 8.41 0.09; N 3.37 8.55 0.48"}}], "denser_layers": "The search stopped once further copies bound over 3.5 eV more weakly than a lone one on PET-MAD. Beyond 21 in the cell further copies bind over 3.5 eV more weakly than a lone one in rev-vdW-DF2, so those rows are forced packings. A real layer may saturate well before that, or take up more by rebuilding the face further.", "unevenness": "In rev-vdW-DF2 these counts lie above patches of a thinner and a denser layer: 14 (0.25 eV a cell). Either the copies gather into islands, or the denser layer rebuilds the face, or the cell or the search missed a lower arrangement.", "whether_the_methods_agree_on_further_copies": {"margin_eV": 0.05, "on_each_member's_sign": {"agree": 6, "disagree": 0}, "on_each_pair's_order": {"agree": 15, "disagree": 0}}, "doubts": ["Some of these results are doubtful; see the notes after them."], "notes_on_the_results": {"doubts": ["With 16, 20, 21, 24 in the cell, atoms of the slab move by up to 1.7 Å, which the listed structures don't show. So those energies include a lifting of atoms or a rebuilding of the face, which wasn't searched for itself. They can lie several eV a cell above the lowest, so no further copy's energy is listed between such a row and the next."]}, "run_times": ["a search for a fragment's layers with the learned potential PET-MAD (128 atoms): 5,685 s on 16 vCPUs (AMD EPYC).", "anneals by molecular dynamics, and relaxations with a learned potential, and not DFT, 10 runs (82 to 128 atoms): 93 to 123 s each on one shared H100.", "relaxations with a learned potential, and not DFT, 10 runs (82 to 128 atoms): 1 to 4 s each on one shared H100.", "rev-vdW-DF2 relaxation of a slab in our DFT code, 38 runs (80 to 128 atoms): 45 to 419 s each on 16 vCPUs (AMD EPYC).", "rev-vdW-DF2 single point on a slab in our DFT code, with a search for lower electronic states, 12 runs (80 to 128 atoms): 31 to 1,283 s each on 16 vCPUs (AMD EPYC).", "r²SCAN+rVV10 single point on a slab in our DFT code, with a search for lower electronic states, 11 runs (80 to 128 atoms): 170 to 574 s each on 16 vCPUs (AMD EPYC).", "optB88-vdW single point on a slab in our DFT code, with a search for lower electronic states, 11 runs (80 to 128 atoms): 45 to 195 s each on 16 vCPUs (AMD EPYC).", "RPBE single point on a slab in our DFT code, with a search for lower electronic states, 11 runs (80 to 128 atoms): 39 to 142 s each on 16 vCPUs (AMD EPYC).", "rev-vdW-DF2 force constants of an adsorbate by finite differences in our DFT code, 10 runs (82 to 128 atoms): 340 to 636 s each on 16 vCPUs (AMD EPYC)."]}